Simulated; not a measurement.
{"formula": "NaMgNpBr6", "space_group": "P-31c", "property": "Mössbauer parameters", "of": {"nucleus": "237Np"}, "method": {"name": "r²SCAN", "program": "dft", "known_error": "In our tests its isomer shifts missed 6 measured ones by 6 mm/s on average, of a range of 92."}, "notes": ["The parameters are for atoms at rest. They are calculated with harder PAW data than usual. Velocities are for the γ ray of 59.54 keV. They are calculated without the U, on the structure and in the magnetic order that r²SCAN+U gave. The coupling is eQVzz, for the ground level's tabulated quadrupole moment Q of +3886 mb (Stone, IAEA, INDC(NDS)-0833, 2021).", "The isomer shift is against NpAl₂, from the density at the nucleus by a straight line that is fitted to the measured shifts of 6 sites. So few sites, of which only one is in a metal, make the known error itself unsure. The one of Np(VI) was missed by 16 mm/s when it was left out of the fit. We haven't compared this nucleus's calculated couplings with measured ones.", "Spin–orbit coupling is left out, which can move the gradients at and beside Np. In our tests it moved some heavy elements' by next to nothing, and Bi's in Bi₂Se₃ by over half.", "The gradients are those of the magnetic state, whose order, uneven filling of the orbitals or slight distortion can give a site a gradient or an asymmetry that the structure's symmetry forbids.", "The remaining notes are on the crystal's structure and ground state.", "The ground state's moments on neptunium are the spins alone, without the orbital moments that spin–orbit coupling brings. The real moments on neptunium, and their order, may be quite different, or they may vanish.", "With spin–orbit coupling a gap in r²SCAN+U is usually too narrow, so it needn't be nearer the real one than the gap without.", "r²SCAN+U can choose the wrong magnetic order, or give one to a crystal that really has none."], "caution": "The crystal's structure or ground state is in some doubt; see the notes after the results.", "structure": {"cell": {"a": 7.167, "c": 12.941}, "sites": [["Na", "2b", 0, 0, 0], ["Mg", "2c", "1/3", "2/3", 0.25], ["Np", "2d", "2/3", "1/3", 0.25], ["Br", "12i", 0.0243, 0.3623, 0.1302]], "relaxed_in": "r²SCAN+U (U = 1 eV on Np)", "starting_structure": "a calculated one from the Alexandria database"}, "values": {"sites": {"Np": {"isomer_shift_mm_per_s": 29, "quadrupole_coupling_mm_per_s": null}}}, "ground_state": {"method": "r²SCAN+U", "program": "dft", "energy_above_hull_meV_per_atom": 37, "magnetic_order": "ferromagnetic", "kind_of_order_is_decided_in_this_method": false}, "notes_on_the_results": {"notes": ["At Np the calculation gives a quadrupole coupling eQVzz of +27.87 mm/s, from Vzz = +14.2 along c and η = 0, with Vzz in 10²¹ V/m².", "No quadrupole coupling is given as a value, since the f shell may be partly filled, and this calculation can't be relied on for which of its orbitals are filled.", "No hyperfine field is given, since at Np it usually comes mostly from the 5f electrons' orbital moment, which needs spin–orbit coupling.", "The remaining notes are on the crystal's structure and ground state.", "The magnetic order is undecided, since the lowest states are too close to rank with confidence. The spins lie 7.2 Å or more apart and hardly couple, so they would be paramagnetic at all but the lowest temperatures.", "The electrons with a U may settle in several states, and this is the lowest that a search found in this cell."]}, "run_times": {"this_property": ["r²SCAN single point (18 atoms, 32 k-points, spin-polarised): 69 s on 4 vCPUs (Intel Xeon).", "r²SCAN single point (18 atoms, 75 k-points, spin-polarised): 43 s on 16 vCPUs (Intel Xeon).", "r²SCAN single point with electric field gradients (18 atoms, 75 k-points, spin-polarised, 800 eV cutoff): 74 s on 16 vCPUs (Intel Xeon).", "Together these used 36 vCPU-minutes."]}}